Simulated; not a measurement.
{"material": "amorphous Ti₃₈Ba₃₁Nb₃₁ oxide", "family": "optical oxide films and glasses", "design": {"base": "Nb", "second": "Ti", "second_percent": 38, "third": "Ba", "third_percent": 31, "fourth": null, "fourth_percent": 0}, "nominal_atomic_percent": {"Ba": 10.9, "Nb": 10.9, "O": 64.85, "Ti": 13.36}, "method": "One cell of this glass, which learned potentials quenched from the melt and DFT then relaxed. One cell's values scatter about the glass's. Springs kept the hot anions from pairing. So fast a quench leaves more disorder than a real glass has, and the composition may really crystallise or unmix. VASP then calculated the cells in r²SCAN+rVV10 at one k-point, without spin. A cell counts as relaxed if no force is over 0.15 eV/Å. A learned potential proposes how the ions follow a strain or a field, and directions in which it slides are pinned. That can leave one cell's modulus a fifth too high. The moduli are Voigt's averages, an upper bound. Neighbours are counted within 1.32 times the cation's usual distance to its three nearest anions, and their means are over the cations. The mean bond length averages each kind of bond's median. The formation energy is from the elements' crystals and molecules, whose runs had their own cutoff and k-meshes, with no correction. The electrons' responses are plain r²SCAN's. The spectrum is of independent electrons on a finer mesh, with the empty bands raised by HSE06's shift. Tauc's line is fitted where α is 30,000 to 200,000 per cm, and no gap is given where it ends well below the cells' lowest transitions. The index is at 633 nm, from ε∞ in a finite field, with that spectrum's dispersion.", "check_against_measurements": {"summary": "Against measurements on dense films and bulk glasses of oxides and oxynitrides, this method's mean error, and its root-mean-square error in a change, were: density 1% low and 5% (45 cases); Young's modulus 18% low and 21% (29 cases); index 1% high and 3% (34 cases); dielectric constant κ 3% low and 37% (76 cases); Tauc gap 13% low and 23% (31 cases, and 1 with no value). Over amorphous materials of all sorts, they were 1% high and 2% for 50 bond lengths, and 1% high and 13% for 53 coordination numbers. No formation energy or thermal conductivity was compared.", "properties": {"density": {"bar": "met", "least_change_taken_as_resolved": "12%"}, "Young's modulus": {"bar": "missed, with an error in a change of 21% (23% among films), against a bar of 11% and 64% for predicting no change", "least_change_taken_as_resolved": "26%"}, "refractive index": {"bar": "missed, with an error in a change of 4.1% among films, against a bar of 3.5% and 19% for predicting no change", "least_change_taken_as_resolved": "7%"}, "dielectric constant κ": {"bar": "missed, with an error in a change of 37% (45% among films), against a bar of 15% and 90% for predicting no change", "least_change_taken_as_resolved": "57%"}, "Tauc gap": {"bar": "missed, with an error in a change of 23%, against a bar of 9% and 39% for predicting no change", "least_change_taken_as_resolved": "26%"}, "mean bond length": {"bar": "missed, with an error in a change of 2.7% among films, against a bar of 2% and 22% for predicting no change", "least_change_taken_as_resolved": "4%"}, "mean coordination number": {"bar": "missed, with an error in a change of 13% (15% among films), against a bar of 10% and 69% for predicting no change", "least_change_taken_as_resolved": "17%"}}}, "atoms_in_the_cell": {"Ba": 11, "Nb": 10, "O": 64, "Ti": 14}, "density_g_per_cm3": 4.777, "youngs_modulus_gpa": 61.539, "mean_coordination": 6.429, "mean_bond_length_angstrom": 2.291, "formation_energy_ev_per_atom": -3.234, "static_dielectric_constant": 19.656, "refractive_index": 2.095, "tauc_gap_ev": 4.382, "bulk_modulus_gpa": 55.307, "shear_modulus_gpa": 23.407, "electronic_dielectric_constant": 4.195, "hse06_gap_between_levels_at_gamma_ev": 4.374, "failures": [], "structure_from_the_learned_potential": {"cubic_cell_side_angstrom": 11.296, "positions_angstrom": {"Ba": [[0.715, 10.381, 0.763], [11.226, 2.666, 2.138], [8.578, 5.629, 7.904], [7.801, 5.53, 0.83], [10.994, 2.337, 6.728], [1.031, 6.954, 5.53], [3.508, 10.637, 7.168], [4.661, 10.802, 0.48], [6.313, 1.626, 8.54], [3.767, 3.595, 1.334], [8.007, 9.902, 6.595]], "Nb": [[7.672, 2.099, 1.371], [10.399, 7.741, 10.122], [5.2, 4.699, 9.303], [8.345, 10.789, 10.664], [2.6, 7.442, 9.083], [5.62, 0.929, 4.174], [7.86, 3.61, 4.545], [9.032, 10.844, 2.902], [0.34, 10.662, 5.089], [2.091, 1.415, 9.791]], "O": [[1.229, 9.386, 6.774], [3.755, 0.792, 9.195], [8.884, 1.031, 9.557], [9.4, 0.7, 1.326], [3.805, 10.751, 4.6], [3.957, 8.315, 10.261], [0.823, 9.171, 4.277], [6.197, 0.365, 5.809], [5.628, 10.178, 3.03], [0.107, 6.124, 10.281], [8.504, 2.671, 5.951], [2.427, 6.94, 0.573], [4.631, 3.206, 10.174], [4.178, 4.197, 7.647], [10.262, 8.32, 8.175], [0.165, 1.866, 10.722], [1.991, 2.747, 3.911], [6.403, 3.342, 1.509], [1.864, 4.225, 6.25], [6.069, 7.767, 3.797], [3.631, 7.921, 7.63], [4.143, 1.257, 2.81], [4.902, 6.071, 5.734], [3.952, 4.555, 3.9], [10.037, 3.524, 8.722], [3.254, 5.662, 9.56], [5.397, 5.715, 11.029], [10.207, 9.501, 2.479], [3.953, 1.892, 5.386], [4.22, 6.466, 2.153], [6.895, 4.03, 8.957], [8.751, 7.031, 10.18], [1.77, 3.058, 8.808], [6.762, 5.371, 3.707], [7.397, 7.4, 6.126], [7.956, 9.684, 3.907], [1.102, 0.031, 8.921], [10.927, 7.991, 0.655], [2.94, 9.262, 1.855], [1.186, 0.252, 3.196], [1.617, 0.597, 5.7], [7.14, 10.258, 9.447], [5.805, 8.207, 0.982], [10.273, 5.806, 1.78], [8.678, 5.237, 5.25], [5.344, 9.065, 6.054], [9.843, 7.335, 4.393], [0.932, 6.993, 2.742], [8.797, 3.14, 3.027], [7.269, 0.893, 2.958], [9.948, 9.856, 10.293], [1.306, 4.42, 1.012], [8.257, 7.458, 2.495], [2.524, 1.139, 0.271], [10.059, 0.335, 4.309], [7.823, 9.961, 1.151], [6.924, 0.993, 0.044], [8.933, 3.176, 0.293], [6.16, 2.758, 4.404], [5.956, 6.501, 8.359], [1.171, 8.649, 9.503], [3.449, 7.75, 4.2], [1.511, 6.238, 7.924], [10.461, 10.823, 6.793]], "Ti": [[8.001, 6.835, 4.484], [2.425, 4.583, 8.051], [2.655, 0.931, 3.951], [5.443, 7.296, 6.868], [5.031, 6.075, 3.867], [2.636, 7.66, 2.433], [6.89, 8.83, 2.346], [4.7, 9.143, 4.346], [4.458, 7.143, 0.298], [9.895, 2.486, 10.125], [0.709, 6.029, 0.786], [0.134, 9.808, 8.089], [10.262, 7.483, 2.566], [3.149, 3.488, 5.113]]}}, "structure_relaxed_by_dft": {"cubic_cell_side_angstrom": 11.285, "positions_angstrom": {"Ba": [[0.702, 10.391, 0.762], [11.225, 2.665, 2.11], [8.531, 5.587, 7.869], [7.791, 5.55, 0.772], [10.986, 2.318, 6.761], [1.043, 6.951, 5.506], [3.506, 10.641, 7.156], [4.661, 10.79, 0.471], [6.328, 1.612, 8.54], [3.767, 3.593, 1.367], [8.008, 9.875, 6.589]], "Nb": [[7.678, 2.108, 1.385], [10.413, 7.745, 10.073], [5.171, 4.675, 9.332], [8.334, 10.781, 10.659], [2.574, 7.419, 9.104], [5.615, 0.904, 4.16], [7.847, 3.618, 4.547], [9.024, 10.844, 2.905], [0.371, 10.644, 5.081], [2.137, 1.422, 9.786]], "O": [[1.223, 9.421, 6.729], [3.796, 0.757, 9.22], [8.887, 1.037, 9.546], [9.408, 0.674, 1.313], [3.772, 10.728, 4.584], [3.945, 8.292, 10.264], [0.852, 9.161, 4.242], [6.176, 0.352, 5.808], [5.629, 10.179, 3.045], [0.183, 6.154, 10.236], [8.432, 2.728, 6.018], [2.414, 6.954, 0.569], [4.562, 3.175, 10.176], [4.172, 4.191, 7.649], [10.256, 8.345, 8.129], [0.176, 1.86, 10.692], [1.992, 2.753, 3.869], [6.416, 3.359, 1.507], [1.835, 4.195, 6.238], [6.041, 7.755, 3.774], [3.618, 7.926, 7.658], [4.145, 1.242, 2.794], [4.835, 6.084, 5.761], [3.952, 4.539, 3.9], [10.041, 3.558, 8.737], [3.22, 5.626, 9.551], [5.362, 5.688, 11.044], [10.2, 9.489, 2.488], [3.949, 1.882, 5.37], [4.196, 6.457, 2.167], [6.884, 4.023, 9.049], [8.78, 6.988, 10.103], [1.781, 3.04, 8.783], [6.743, 5.359, 3.775], [7.362, 7.373, 6.12], [7.953, 9.649, 3.907], [1.14, 0.052, 8.89], [10.888, 7.99, 0.635], [2.957, 9.266, 1.842], [1.173, 0.255, 3.197], [1.622, 0.63, 5.682], [7.127, 10.235, 9.442], [5.802, 8.194, 1.003], [10.264, 5.797, 1.743], [8.735, 5.244, 5.205], [5.327, 9.058, 6.043], [9.849, 7.364, 4.385], [0.917, 6.995, 2.718], [8.806, 3.073, 3.061], [7.276, 0.866, 2.938], [9.937, 9.851, 10.27], [1.322, 4.421, 1.006], [8.25, 7.427, 2.492], [2.524, 1.145, 0.288], [10.048, 0.312, 4.316], [7.816, 9.938, 1.144], [6.932, 0.997, 0.047], [8.948, 3.173, 0.319], [6.165, 2.732, 4.354], [5.928, 6.464, 8.357], [1.159, 8.664, 9.483], [3.434, 7.727, 4.191], [1.519, 6.25, 7.888], [10.455, 10.851, 6.796]], "Ti": [[8.016, 6.831, 4.483], [2.419, 4.58, 8.032], [2.653, 0.932, 3.935], [5.409, 7.3, 6.89], [5.0, 6.073, 3.899], [2.618, 7.666, 2.422], [6.895, 8.827, 2.37], [4.678, 9.131, 4.339], [4.454, 7.146, 0.329], [9.894, 2.493, 10.121], [0.701, 6.024, 0.779], [0.134, 9.834, 8.063], [10.244, 7.489, 2.543], [3.13, 3.473, 5.101]]}}, "run_times": ["melt and quench on the learned potential PET-MAD-S 1.6 (with VASP's single points, to correct its pressure), 6 runs (96 to 103 atoms): 4,205 to 12,384 s each on 4 vCPUs (AMD EPYC, Intel Xeon).", "r²SCAN+rVV10 relaxation in VASP, 6 runs (96 to 103 atoms): 880 to 5,901 s each on 16 vCPUs (AMD EPYC, Intel Xeon).", "r²SCAN response to a field in VASP, 4 runs (96 to 103 atoms): 2,059 to 3,053 s each on 16 vCPUs (AMD EPYC, Intel Xeon).", "r²SCAN+rVV10 force constants in VASP, 4 runs (96 to 103 atoms): 1,204 to 1,757 s each on 16 vCPUs (AMD EPYC).", "r²SCAN+rVV10 elastic constants in VASP, 6 runs (96 to 103 atoms): 916 to 2,498 s each on 16 vCPUs (AMD EPYC, Intel Xeon).", "HSE06 levels in VASP, 4 runs (96 to 103 atoms): 322 to 559 s each on 16 vCPUs (AMD EPYC, Intel Xeon).", "r²SCAN optical spectrum in VASP, 4 runs (96 to 103 atoms): 813 to 975 s each on 16 vCPUs (AMD EPYC, Intel Xeon).", "r²SCAN response to a field in VASP (again, by damped steps, as the Born charges had missed their sum rule) (103 atoms): 2,723 s on 16 vCPUs (Intel Xeon)."]}